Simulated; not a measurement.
{"formula": "CuAlHfS4", "space_group": "Imma", "property": "orbital make-up of the electronic states", "method": {"name": "r²SCAN, with Löwdin's projections of the states", "program": "our DFT code", "known_error": "In our tests on 61 crystals, our DFT code and VASP agreed within 0.05 eV on a centre and 1 point on a share nine times in ten, but another choice of orbitals often changes a share by 10 to 60% of itself, and typically moves a centre by 0.1 eV, or by 0.3 for an early metal's d and 0.7 for a metal's p."}, "notes": ["Our DFT code projects the states on free atoms' orbitals, made orthogonal by Löwdin's method, and our own script averages over energy, so counts and shares are approximate.", "A shell's centre is the mean energy of the middle 80% of its filled states, over all its element's atoms, and its marks are the means around their 10% and 90% points. Its count includes its share of the bonds, so a formally empty shell has one too.", "Energies are from the valence-band top, and states are counted down to −12 eV, or −17 for Al 3p, Hf 5d and S 3p. A shell may have gaps between its marks, so its centre is a mean and needn't be a level. Weight in a distant band can pull a mark far out, and the centre too.", "The shares of the highest filled and the lowest empty state are means over any states that are degenerate with them. Those within 0.3 eV can differ, since a flatter band nearby can outweigh that state.", "The rest of the states lies in shells that aren't named, such as most elements' outer s, or in no orbital, as between the atoms. Most metals' empty p shells aren't projected on, so their neighbours' counts and shares take in part of that weight.", "These states are calculated without spin–orbit coupling, which would split Hf 5d.", "The remaining notes are on the crystal's structure and ground state.", "r²SCAN puts Cu's and Ag's filled d levels too high, so such a compound's gap is typically 0.6 to 1.1 eV too narrow, and can close."], "structure": {"cell": {"a": 7.129, "b": 7.208, "c": 10.253}, "sites": [["Cu", "4e", 0, 0.25, 0.6332], ["Al", "4c", 0.25, 0.25, 0.25], ["Hf", "4a", 0, 0, 0], ["S", "8h", 0, 0.0218, 0.2481], ["S", "8i", 0.2486, 0.25, 0.0067]], "relaxed_in": "r²SCAN", "starting_structure": "a calculated one from the Alexandria database"}, "values": {"filled_shells": {"Cu 3d": {"electrons_per_atom": 9.7, "centre_eV": -1.6, "lower_mark_eV": -3.6, "upper_mark_eV": -0.6}, "Al 3p": {"electrons_per_atom": 1.7, "centre_eV": null, "lower_mark_eV": null, "upper_mark_eV": -2.7}, "Hf 5d": {"electrons_per_atom": 2.5, "centre_eV": null, "lower_mark_eV": null, "upper_mark_eV": -1.3}, "S 3p": {"electrons_per_atom": 4.7, "centre_eV": -3.57, "lower_mark_eV": -5.8, "upper_mark_eV": -1.3}}, "shares_within_0.3_eV_of_the_valence_band_top_percent": {"S 3p": 52, "Cu 3d": 43, "Hf 5d": 2, "Al 3p": 1, "the rest": 3}, "shares_within_0.3_eV_of_the_conduction_band_bottom_percent": {"Hf 5d": 65, "S 3p": 10, "Cu 3d": 3, "the rest": 22}, "shares_of_the_highest_filled_state_percent": {"S 3p": 58, "Cu 3d": 39, "the rest": 2}, "shares_of_the_lowest_empty_state_percent": {"Hf 5d": 71, "S 3p": 4, "the rest": 24}}, "ground_state": {"method": "r²SCAN", "program": "our DFT code", "energy_above_hull_meV_per_atom": 40, "magnetic_order": "none"}, "notes_on_the_results": {"notes": ["Part of Al 3p lies far down, among the s bands, which pull its lower mark down to −13.8 eV, and can pull its centre too, which comes out at −7.84 eV, so neither is given as a value.", "Part of Hf 5d lies far down, among the s bands, which pull its lower mark down to −12.5 eV, and can pull its centre too, which comes out at −4.66 eV, so neither is given as a value."]}, "run_times": {"this_property": ["Our DFT code, r²SCAN single point with density of states (14 atoms, 6×6×6 k-mesh, 11×11×11 k-mesh for the density of states): 33 s on 16 vCPUs (AMD EPYC)."]}}